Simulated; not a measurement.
{"formula": "Sr6IrPd", "space_group": "C2/m", "property": "optical response and colour of a metal", "method": {"name": "r²SCAN+rVV10", "program": "dft", "known_error": "In our tests on 21 metals, its reflectance near 633 nm missed the measured one by 4 percentage points in the median, but by 19 to 28 in copper, TiN and AuAl₂, and in an earlier test by 38 in VN."}, "notes": ["The spectrum is that of independent particles, without local fields or spin–orbit coupling. The free electrons' damping isn't calculated, but taken as 0.1 eV. The transitions between bands are smeared by 0.1 eV, and their lifetimes, which would smooth peaks and dips, are left out.", "A reflectance is a flat surface's at normal incidence, and the colour is that of its mirror reflection in daylight. They and ε are means over polarisations. The film is free-standing and has that mean ε, and the sunlight is AM1.5G. The sphere is far smaller than the wavelength, and a value for a range is a mean over photon energy.", "Local fields would change ε most for light polarised perpendicular to its layers.", "The lowest plasmon is taken as the first energy at which ε₁ rises through zero with an ε₂ under 2, or under 5 if that zero is sharp. The strongest peak of energy loss can lie far higher."], "structure": {"cell": {"a": 7.417, "b": 12.713, "c": 7.407, "beta": 107.28}, "sites": [["Sr", "4i", 0.2482, 0, 0.7574], ["Sr", "8j", 0.2398, 0.1574, 0.245], ["Ir", "2a", 0, 0, 0], ["Pd", "2d", 0, 0.5, 0.5]], "relaxed_in": "r²SCAN+rVV10", "starting_structure": "a calculated one from the Alexandria database"}, "values": {"unscreened_plasma_energy_of_free_electrons_eV": 2.36, "least_unscreened_plasma_energy_over_polarisations_eV": 2.08, "polarisation_of_plasmon_and_onset": "in the direction in which the crystal conducts best", "lowest_plasmon_eV": 5.61, "interband_onset_eV": null, "reflectance_percent": {"450 nm": 39, "550 nm": 55, "633 nm": 55, "650 nm": 55}, "permittivity_at_633_nm": {"ε1": -5.0, "ε2": 9.3}, "interband_ε2": {"0.5 eV": 47, "0.75 eV": 34, "1 eV": 26, "1.25 eV": 19, "1.5 eV": 14, "2 eV": 8.9, "3 eV": 5.0, "5 eV": 2.1}, "plasmonic_quality_−ε1/ε2_at_633_nm": 0.54, "colour_CIELAB": {"L*": 78, "a*": -4, "b*": 15, "C*": 15}, "sunlight_absorbed_by_an_opaque_piece_percent": 45, "daylight_through_a_10_nm_film_percent": 49, "width_of_hyperbolic_range_eV": 0.0, "absorption_of_a_small_sphere_in_water_um2_per_um3": {"400 to 700 nm": 41, "700 to 1350 nm": 8.8}, "mean_interband_ε2_from_800_to_2500_nm": 27}, "ground_state": {"method": "r²SCAN+rVV10", "program": "dft", "energy_above_hull_meV_per_atom": 36, "magnetic_order": "none"}, "notes_on_the_results": {"notes": ["The free electrons' plasma energy is 2.36 eV (2.6 at 51° from a, 2.4 along b and 2.1 at 34° from c). The plasmon is given for light polarised in the direction in which the crystal conducts best. That polarisation's ε₁ first rises through zero at 4.68 eV, but with an ε₂ of 2.3 that is too damped to count as a plasmon. With such a loss a zero counts only if its width is under a fifth of its energy, and this one's width is 2.47 eV. The lowest zero that is sharp, or has little loss, is the plasmon at 5.61 eV.", "Up to 8 eV, the mean ε₂ of the transitions between bands has a local peak of 2.0 at 7.2 eV. For light polarised in the direction in which the crystal conducts best, the ε₂ of the transitions between bands is already over 1 at 0.3 eV, the lowest energy that is looked at, so no onset is given. A clear window, in which it stays under 1 just above the plasmon, is looked for only where the plasmon lies under 5 eV.", "At 633 nm, by axis, ε is −6.7 + 10i at 32° from c, −5.3 + 9.4i along b and −3.0 + 8.5i at 49° from a. Depending on the polarisation, the reflectance runs from 49 to 60%, a contrast of 11 points.", "Between 0.5 and 5 eV, a small sphere of it in water absorbs with its most prominent peak at 4.96 eV, where its cross-section for each volume is 99 μm² per μm³ and ε is −1.2 + 2.1i for the polarisation that absorbs most. The sphere's plasmon needs ε₁ near −3.5 and a small ε₂.", "From 7.36 eV to 7.98 eV, ε₁ is negative for one polarisation and positive for another, and that is the widest of several such stretches. But to count as hyperbolic it has to be larger in size than ε₂ in both, and no such range is 0.05 eV wide. Within that stretch it comes nearest at 7.56 eV, where ε is −0.27 + 2.0i at 38° from c and 0.38 + 1.6i along b."]}, "run_times": {"this_property": ["r²SCAN+rVV10 single point with independent-particle optics (8 atoms, 192 k-points, 96-point k-mesh for the optics, 175 bands, k·p interpolation between the k-points): 47 s on 16 vCPUs (AMD EPYC)."]}}